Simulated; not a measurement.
{"property": "adsorption energy beyond DFT", "adsorbate": "H", "adsorbate_name": "hydrogen atom", "adsorbate_formula": "H", "surface": "bare θ-TaN(0001), ending in Ta", "series": ["Adsorption of single atoms on bare θ-TaN(0001), ending in Ta, changing the element", "Adsorption of H on the bare close-packed faces of TiN, TaN and WC, changing the compound"], "definition": "The energy of the slab with one adsorbate, less those of the relaxed clean slab and the free adsorbate, so that a negative one means binding. It has no zero-point, thermal or spin–orbit term.", "slab": "The slab was cut from the bulk crystal, with 7 atomic layers, and Ta outermost on both sides. The lowest 3 are held at the bulk's places. Its cell has 48 Ta and 36 N, and one adsorbate on one side, which is 1.12 per nm².", "structures": "A value beyond DFT is from single points on r²SCAN+rVV10's lattice and structures, and not at its own minimum. The structure with the adsorbate is the lowest found in which it stays whole, from poses that learned potentials proposed. It is bonded to 3 Ta of the surface, in a hollow with no atom of the next layer beneath it.", "methods": {"RPA": "Exact exchange and the RPA's correlation on PBEsol's orbitals, with PAW, cutoffs of 570 eV for the orbitals and 200 eV for the response, and the DFT code's own corrections for that cutoff and for the mesh. It takes the whole slab, without spin, in a cell 22 Å high, with a shifted 2×2 mesh, and the free adsorbate in a box, spin-polarised, with 1 unpaired electron. The slab has Fermi–Dirac smearing of 0.1 eV.", "the functionals": "Plane-wave PAW DFT, with a dipole correction and Gaussian smearing of 0.2 eV, extrapolated to none. r²SCAN+rVV10 relaxed the slabs at a cutoff of 570 eV with a shifted 2×2 mesh, and their energies are single points with a shifted 3×3 mesh. rev-vdW-DF2, vdW-DF2 and RPBE each relaxed the lowest structure and its references again, with no search of its own (so a looser form may be lower in it) and with the slab scaled to its own lattice, at 510 eV (570 for vdW-DF2). The free adsorbate is in a box, at Γ with 0.01 eV of smearing. The DFT code's cutoffs are the middle of a smooth edge, and its single points have its search for lower electronic states. The slab's runs have no spin, and that with the adsorbate was tested for a magnetic state."}, "known_errors": {"beyond DFT": "This sort of face and adsorbate is unchecked against measurements. In tests of convergence alone, a finer mesh or a higher response cutoff moved the RPA by 0.01 eV (1%) on average.", "the functionals": "Against 5 measured energies of small molecules on RuO₂, IrO₂ and TiN, r²SCAN+rVV10 failed our check. It missed them by 0.47 eV on average (41% of their mean), mostly binding too strongly. The other methods' errors in the energies were 31% in rev-vdW-DF2, 17% in vdW-DF2 and 36% in RPBE. Against the RPA on its own structures, on Cu, Ru, Mo and TiN, r²SCAN+rVV10 bound molecules more strongly by 0.42 eV on average (44%, in 38 cases), and atoms and radicals by 0.45 eV (12%, in 17). rev-vdW-DF2 did so by 21% and 13%. In 70 random cases, two searches that were at least as thorough as this one differed by over 0.05 eV in five (by up to 1.2 eV, or about 50%), and in a sixth only one of them found a minimum with the molecule whole. So a lower structure is missed in a few per cent or more. In 25 cases, 1.3 to 2 times the area moved the energy by 0.02 eV on average (1%), and 0.19 at most. On ten metallic faces two more held layers moved CO's and O's energies by 0.06 eV on average (2%), and by 0.13 at most."}, "notes": ["θ-TaN has the structure of WC, and isn't the usual hexagonal phase, ε. Barrier films are mostly cubic or amorphous.", "The energies here count from a higher, metastable form."], "adsorption_energy_eV": {"RPA": -3.66, "r²SCAN+rVV10": -3.8, "rev-vdW-DF2": -3.73, "vdW-DF2": -3.54, "RPBE": -3.48}, "agreement": "All the methods agree on the sign.", "structure": {"about": "In Å, from the slab's nearest atom, with z along the outward normal.", "cell_ang": [[10.15, 0.0, 0.0], [-5.075, 8.79, 0.0], [0.0, 0.0, 26.0]], "adsorbate": ["H -0.84 -1.46 1.06"], "nearest_atoms_of_the_slab": ["Ta 0.00 0.00 0.00", "Ta -2.54 -1.46 0.00", "Ta 0.00 -2.93 0.00", "N -1.69 -2.93 -1.46", "N -1.69 0.00 -1.46", "N 0.85 -1.46 -1.46", "Ta -2.55 1.48 0.00", "Ta -2.54 -4.41 0.00", "Ta 2.55 -1.46 0.00", "N -4.23 -1.46 -1.46"]}, "run_times": ["the RPA on PBEsol's orbitals, in the DFT code, 2 runs (84 to 85 atoms): 143 s each on one H100.", "the RPA on PBEsol's orbitals, for the free adsorbate, in the DFT code (1 atoms): 11 s on one H100."]}